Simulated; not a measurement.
{"formula": "Na2BeGeO4", "space_group": "P2_1/c", "property": "surface energy and band edges", "of": {"face": "(1 0 -2)", "termination": "Na, with O at 0.49 Å beneath it as cut"}, "method": {"name": "r²SCAN on a slab, with HSE06 for the band edges that are marked so", "program": "dft", "known_error": "In our tests on ten faces, ionisation energies were on average 0.4 eV off in HSE06 and 0.8 in r²SCAN, and up to 1.1 and 1.7 too low (MgO), and seven faces' affinities 0.3 and 0.4 eV off on average, and up to 0.9 and 1.2; the surface energy is untested."}, "notes": ["The band edges are the crystal's own, and leave out the face's states in the gap.", "The cut breaks 18.2 Na–O (2.28 to 2.74 Å) and 4.6 Be–O (1.67 Å) bonds per nm², for the two new faces together.", "The slab is bare and stoichiometric. A learned potential (PET-OMat) chose its cut and starting positions, from which r²SCAN relaxed it, with its middle held. A reconstruction may have been missed.", "The remaining notes are on the crystal's structure and ground state.", "The gap in r²SCAN is typically 20 to 30% too narrow, by our tests."], "caution": "Some of these results are doubtful; see the notes after them.", "structure": {"cell": {"a": 7.221, "b": 4.996, "c": 10.088, "beta": 90.29}, "sites": [["Na", "4e", 0.0009, 0.2096, 0.3906], ["Na", "4e", 0.2606, 0.6844, 0.3627], ["Be", "4e", 0.4995, 0.6566, 0.0871], ["Ge", "4e", 0.279, 0.1557, 0.1601], ["O", "4e", 0.0517, 0.2379, 0.1222], ["O", "4e", 0.3123, 0.6882, 0.6269], ["O", "4e", 0.3142, 0.218, 0.3306], ["O", "4e", 0.4545, 0.171, 0.5747]], "relaxed_in": "r²SCAN", "starting_structure": "a calculated one from the Materials Project", "slab": {"atoms": 160, "thickness_A": 20.7, "surface_cell": {"a": 5.0, "b": 17.57, "gamma": 90.0}}}, "values": {"surface_energy_J_per_m2": 0.62, "ionisation_energy_eV": 5.58, "electron_affinity_eV": 0.97, "ionisation_energy_hse06_eV": 6.4, "electron_affinity_hse06_eV": 0.66, "gap_at_face_eV": 4.49, "empty_surface_states_below_conduction_bottom_eV": 0.12, "tensile_surface_stress_averaged_over_directions_N_per_m": 0.3, "outer_atoms_move_out_from_slab_middle_A": {"Na": -0.15}}, "ground_state": {"method": "r²SCAN", "program": "dft", "energy_above_hull_meV_per_atom": 0, "magnetic_order": "none"}, "notes_on_the_results": {"notes": ["The lowest of the face's empty states lies only 1.09 eV under the vacuum level, and so may reach well outside the face."]}, "run_times": {"this_property": ["The learned potential PET-OMat, first guess at the structure, which DFT may not use (32 atoms): 10 s on 4 vCPUs (Intel Xeon).", "The learned potential PET-OMat, screening and relaxations of candidate slabs, 4 runs: from 2.6 min (at most 128 atoms, 1 face) to 14 min (at most 128 atoms, 12 faces) on 16 vCPUs (AMD EPYC), summing to 27 min.", "r²SCAN relaxation in a fixed cell, 6 runs (cell with vacuum): from 23 s (96 atoms, 4 k-points, 4 steps) to 1.9 min (160 atoms, 4 k-points, 5 steps) on 16 vCPUs, summing to 5.2 min.", "r²SCAN single point, 11 runs: from 7 s (64 atoms, 6 k-points, cell with vacuum) to 3.1 min (160 atoms, 10 k-points, cell with vacuum) on 16 vCPUs, summing to 8.3 min.", "r²SCAN single point (32 atoms, 45 k-points): 24 s on 4 vCPUs (Intel Xeon).", "r²SCAN single point with band energies, 3 runs (cell with vacuum): from 48 s (96 atoms, 15 k-points, bands at 29 k-points) to 2.9 min (160 atoms, 10 k-points, bands at 18 k-points) on 16 vCPUs, summing to 5.7 min.", "r²SCAN single point with band energies, 2 runs (32 atoms, bands at 1 k-point): 15 s (18 k-points) and 15 s (30 k-points) on 4 vCPUs (Intel Xeon).", "HSE06 single point with band energies (32 atoms, 18 k-points, bands at 1 k-point): 28 s on 16 vCPUs (Intel Xeon).", "HSE06 single point, 3 runs (cell with vacuum): from 72 s (64 atoms, 6 k-points) to 2.3 min (96 atoms, 3 k-points) on 16 vCPUs, summing to 5.2 min.", "Together these used 14 vCPU-hours.", "These runs were for 3 cuts of its faces together."]}}